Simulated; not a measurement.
{"formula": "Sc2Pt4InSi", "space_group": "Amm2", "property": "optical response and colour of a metal", "method": {"name": "r²SCAN", "program": "dft", "known_error": "In our tests on 21 metals, its reflectance near 633 nm missed the measured one by 4 percentage points in the median, but by 19 to 28 in copper, TiN and AuAl₂, and in an earlier test by 38 in VN."}, "notes": ["The spectrum is that of independent particles, without local fields or spin–orbit coupling. The free electrons' damping isn't calculated, but taken as 0.1 eV. The transitions between bands are smeared by 0.1 eV, and their lifetimes, which would smooth peaks and dips, are left out.", "A reflectance is a flat surface's at normal incidence, and the colour is that of its mirror reflection in daylight. They and ε are means over polarisations. The film is free-standing and has that mean ε, and the sunlight is AM1.5G. The sphere is far smaller than the wavelength, and a value for a range is a mean over photon energy.", "The lowest plasmon is taken as the first energy at which ε₁ rises through zero with an ε₂ under 2, or under 5 if that zero is sharp. The strongest peak of energy loss can lie far higher. Over 8 eV ε₁ often grazes zero, so the plasmon can be many eV wide, and another zero could have counted. Its energy hasn't been tested against measurement."], "values": {"unscreened_plasma_energy_of_free_electrons_eV": 3.25, "least_unscreened_plasma_energy_over_polarisations_eV": 2.21, "polarisation_of_plasmon_and_onset": "along b", "lowest_plasmon_eV": 12.74, "interband_onset_eV": null, "reflectance_percent": {"450 nm": 42, "550 nm": 48, "633 nm": 49, "650 nm": 49}, "permittivity_at_633_nm": {"ε1": 5.1, "ε2": 18}, "interband_ε2": {"0.5 eV": 31, "0.75 eV": 22, "1 eV": 21, "1.25 eV": 27, "1.5 eV": 28, "2 eV": 19, "3 eV": 14, "5 eV": 11}, "colour_CIELAB": {"L*": 75, "a*": -1, "b*": 6, "C*": 6}, "sunlight_absorbed_by_an_opaque_piece_percent": 48, "daylight_through_a_10_nm_film_percent": 26, "width_of_hyperbolic_range_eV": 0.25, "absorption_of_a_small_sphere_in_water_um2_per_um3": {"400 to 700 nm": 14, "700 to 1350 nm": 5.0}, "mean_interband_ε2_from_800_to_2500_nm": 25}, "structure": {"cell": {"a": 7.337, "b": 3.449, "c": 10.834}, "sites": [["Sc", "2a", 0, 0, 0], ["Sc", "2b", 0.5, 0, 0.061], ["Pt", "4c", 0.2243, 0, 0.6515], ["Pt", "4c", 0.3114, 0, 0.3972], ["In", "2a", 0, 0, 0.2721], ["Si", "2b", 0.5, 0, 0.7878]], "relaxed_in": "r²SCAN", "starting_structure": "a calculated one from the Open Quantum Materials Database"}, "ground_state": {"method": "r²SCAN", "program": "dft", "energy_above_hull_meV_per_atom": 104, "magnetic_order": "none"}, "notes_on_the_results": {"notes": ["The free electrons' plasma energy is 3.25 eV (2.2 along a, 4.7 along b and 2.2 along c). The plasmon is given for light polarised along b, where the crystal conducts best. That polarisation's ε₁ first rises through zero at 1.07 eV, but with an ε₂ of 20 that is too damped to count as a plasmon. The lowest zero that is sharp, or has little loss, is the plasmon at 12.74 eV.", "Up to 8 eV, the mean ε₂ of the transitions between bands has a local peak of 28 at 1.4 eV. For light polarised along b, the ε₂ of the transitions between bands is already over 1 at 0.3 eV, the lowest energy that is looked at, so no onset is given. A clear window, in which it stays under 1 just above the plasmon, is looked for only where the plasmon lies under 5 eV.", "At 633 nm, depending on the polarisation, it reflects 46% along a, 48% along b and 53% along c, a contrast of 7 points.", "The absorption of a small sphere of it in water has no strong, clear peak between 0.5 and 5 eV, but rises to 49 μm² per μm³ by 5 eV. The sphere's plasmon needs ε₁ near −3.5 and a small ε₂.", "From 0.61 eV to 0.86 eV the crystal is hyperbolic: ε₁ is negative for one polarisation and positive for another, and in both larger in size than ε₂. The loss matters least at 0.76 eV, where ε is 9.0 + 34i along a, −31 + 24i along b and 25 + 13i along c. Its lower end is set by the positive ε₁, and just beyond it ε is 16 + 16i along c. Its upper end is set by the negative ε₁, and just beyond it ε is −17 + 17i along b."]}, "run_times": {"this_property": ["r²SCAN single point with independent-particle optics (8 atoms, 432 k-points, 216-point k-mesh for the optics, 128 bands, k·p interpolation between the k-points): 2.7 min on 4 vCPUs (Intel Xeon)."]}}